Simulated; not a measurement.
{"formula": "Na3Np2MoN6", "space_group": "C2/m", "property": "magnetic ground state among collinear orders", "method": {"name": "r²SCAN", "program": "dft", "known_error": "On compounds of Ce, Yb and the actinides in our tests, it told rightly whether a magnet has a net moment or is an antiferromagnet in 29 of 41, and gave moments to 30 of 43 that have no magnetic order."}, "notes": ["The moments are spins alone, and a site's is that within a sphere whose radius is about 0.4 of its atom's shortest bond.", "A label such as N1 counts that element's sites, in the structure's order.", "The values with spin–orbit coupling rest on a further run, with no atom moved and the spins started along c. All the others leave it out. A small change in an actinide's spin doesn't show that the coupling matters little.", "A partly filled 5f shell has several states in r²SCAN, and a calculation can end in one that is up to 0.1 eV per atom above the lowest, with another gap and another ranking of the magnetic orders.", "The moments on neptunium are the spins alone, without the orbital moment, which opposes the spin and is usually as large or larger. The real moments on neptunium, and their order, may be quite different, or they may vanish.", "r²SCAN puts the filled 5f levels of neptunium too high and the empty ones too low, so the real gap may be much wider than r²SCAN's.", "The ground state's two gaps alone don't show whether spin–orbit coupling has inverted the bands."], "caution": "Some of these results are doubtful; see the notes after them.", "values": {"magnetic_order": "antiferromagnetic", "kind_of_order_is_decided_in_this_method": false, "net_moment_μB_per_formula_unit": 0.0, "site_moments_μB": {"Np": [1.84, -1.84], "Mo": [0.84, -0.84], "N1": [0.13, -0.13], "N2": [0.13, -0.13]}, "with_spin_orbit": {"sizes_of_spin_moments_μB": {"Np": 1.67, "Mo": 0.89}}, "without_it_on_the_same_k_points": {"sizes_of_spin_moments_μB": {"Np": 1.84, "Mo": 0.85}}, "list_of_orders": [{"order": "the ground state's order (spins opposed in none of the Np–Np pairs at 3.32 Å, all of the Mo–Mo pairs at 5.93 Å and all of the Np–Np pairs at 5.94 Å)", "energy_meV_per_magnetic_atom": -0.6}, {"order": "parallel spins", "energy_meV_per_magnetic_atom": 0}, {"order": "spins opposed in 2/3 of the Np–Np pairs at 3.32 Å, all of the Mo–Mo pairs at 5.93 Å and half of the Np–Np pairs at 5.94 Å (0.6 μB on Mo)", "energy_meV_per_magnetic_atom": 53}]}, "structure": {"cell": {"a": 5.744, "b": 9.954, "c": 5.934, "beta": 108.61}, "sites": [["Na", "2a", 0, 0, 0], ["Na", "4g", 0, 0.3411, 0], ["Np", "4h", 0, 0.1669, 0.5], ["Mo", "2d", 0, 0.5, 0.5], ["N", "4i", 0.2383, 0, 0.6896], ["N", "8j", 0.2246, 0.3382, 0.6902]], "relaxed_in": "r²SCAN", "starting_structure": "a calculated one from the Alexandria database"}, "ground_state": {"method": "r²SCAN", "program": "dft", "energy_above_hull_meV_per_atom": 50}, "notes_on_the_results": {"notes": ["By their coarse meshes of k-points, the list's energies can be several meV off.", "The magnetic order is undecided, since the lowest states are too close to rank with confidence. One of them has a net moment of 5.0 μB per formula unit, and the values are for another. Spins are parallel out to 5.75 Å, and opposed in all of the Mo–Mo pairs at 5.93 Å and in all of the Np–Np pairs at 5.94 Å. The spins form alternating (001) layers, 5.6 Å apart.", "This is the lowest state found from 15 collinear starts. The list's distances and energies, per Np or Mo atom, are from rougher runs with fewer k-points, on the structure relaxed from parallel spins. With the full k-points, and relaxed only where that promised a gain, this state lies 0.5 meV per Np or Mo atom below parallel spins. Relaxing this order promised next to no gain, so its structure is the one to which the parallel start relaxed. The gap depends on the order: in r²SCAN and on the same k-points, another state, with a net moment of 5.0 μB per formula unit, has a gap that is 0.07 eV narrower. The list leaves out further states, from +54 up."]}}